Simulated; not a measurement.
{"formula": "Cu2In", "space_group": "P6_3/mmc", "property": "shifts of the vibrations at Γ with pressure", "method": {"name": "harmonic modes at Γ, from force constants by perturbation theory in r²SCAN, in cells with 2% less and more volume, with the shape and atoms relaxed", "program": "The DFT code, with our own scripts for the modes and their slopes", "known_error": "In our only test on a metal, Sb, the slope was nearly twice the measured one, while in 14 insulators without moments, half of 62 measured slopes, all under 10 cm⁻¹ per GPa, were met within 0.4."}, "notes": ["A Grüneisen parameter is −d ln ν/d ln V, and a slope is that times the frequency over the bulk modulus, both at zero pressure and 0 K.", "A line whose frequency is imaginary or zero is given no shift.", "Under 50 cm⁻¹ neither a Grüneisen parameter nor a slope counts as a value, since a small error in the forces can change them much.", "In our tests, two codes' Grüneisen parameters differed by up to 0.15 for lines above 170 cm⁻¹, and mostly by up to 0.4 for those from 90 to 150, and none under 90 was compared. For a line near 90 cm⁻¹ that pressure softens fast, they were −5.9 and −4.4.", "A negative frequency is an imaginary one.", "The k-points can move a metal's low modes far: in our tests a denser mesh raised one by half in one metal, and made a large imaginary one real in another.", "The remaining notes are on the crystal's structure and ground state.", "A real form can lie above another if it is made at high pressure or temperature. DFT can also misrank two forms, as r²SCAN puts rutile above anatase, and hcp Co above bcc."], "caution": "Some of these results are doubtful; see the notes after them.", "structure": {"cell": {"a": 4.405, "c": 5.31}, "sites": [["Cu", "2a", 0, 0, 0], ["Cu", "2c", "1/3", "2/3", 0.25], ["In", "2d", "1/3", "2/3", 0.75]], "relaxed_in": "r²SCAN", "starting_structure": "a calculated one from the Materials Project"}, "values": {"highest_mode_slope_cm-1_per_GPa": null, "highest_mode_gruneisen_parameter": null, "least_gruneisen_parameter_of_modes_from_50_cm-1": null, "modes": [{"frequency_cm-1": -45, "symmetry": "B1g", "allowed_in": "neither Raman nor infrared", "gruneisen_parameter": null, "slope_cm-1_per_GPa": null, "kinetic_energy_and_motion": "In 54%, Cu 46%"}, {"frequency_cm-1": 25, "symmetry": "E2g", "allowed_in": "Raman", "gruneisen_parameter": null, "slope_cm-1_per_GPa": null, "kinetic_energy_and_motion": "In 54%, Cu 46%"}, {"frequency_cm-1": 81, "symmetry": "E2u", "allowed_in": "neither Raman nor infrared", "gruneisen_parameter": null, "slope_cm-1_per_GPa": null, "kinetic_energy_and_motion": "Cu 100%"}, {"frequency_cm-1": 94, "symmetry": "A2u", "allowed_in": "infrared", "gruneisen_parameter": null, "slope_cm-1_per_GPa": null, "kinetic_energy_and_motion": "Cu 87%"}, {"frequency_cm-1": 115, "symmetry": "E1u", "allowed_in": "infrared", "gruneisen_parameter": null, "slope_cm-1_per_GPa": null, "kinetic_energy_and_motion": "Cu 91%"}, {"frequency_cm-1": 155, "symmetry": "B2u", "allowed_in": "neither Raman nor infrared", "gruneisen_parameter": null, "slope_cm-1_per_GPa": null, "kinetic_energy_and_motion": "Cu 100%"}, {"frequency_cm-1": 171, "symmetry": "A2u", "allowed_in": "infrared", "gruneisen_parameter": null, "slope_cm-1_per_GPa": null, "kinetic_energy_and_motion": "Cu 60%, In 40%"}, {"frequency_cm-1": 201, "symmetry": "E1u", "allowed_in": "infrared", "gruneisen_parameter": null, "slope_cm-1_per_GPa": null, "kinetic_energy_and_motion": "Cu 57%, In 43%"}, {"frequency_cm-1": 202, "symmetry": "B1g", "allowed_in": "neither Raman nor infrared", "gruneisen_parameter": null, "slope_cm-1_per_GPa": null, "kinetic_energy_and_motion": "Cu 54%, In 46%"}, {"frequency_cm-1": 211, "symmetry": "E2g", "allowed_in": "Raman", "gruneisen_parameter": null, "slope_cm-1_per_GPa": null, "kinetic_energy_and_motion": "Cu 54%, In 46%"}], "bulk_modulus_GPa": 115, "percent_change_of_axes_for_1_percent_of_volume": {"a": 0.32, "c": 0.36}}, "ground_state": {"method": "r²SCAN", "program": "dft", "energy_above_hull_meV_per_atom": 105, "magnetic_order": "none"}, "notes_on_the_results": {"notes": ["If it's really a metal, free electrons largely hide the infrared lines.", "An imaginary frequency means that in r²SCAN the crystal would distort along that vibration. Moving the atoms along the vibration at 45i cm⁻¹ would lower the space group to P-3m1.", "No shift counts as a value, since the structure is unstable as calculated.", "Its harmonic spectrum, by frozen waves, has a mode of 44i cm⁻¹ at Γ, so the crystal may distort at 0 K, and all of this is for the undistorted structure.", "The remaining notes are on the crystal's structure and ground state.", "Another structure of this formula, one from Alexandria in space group Fd-3m, lies 102 meV per atom below the crystal."]}, "run_times": {"this_property": ["r²SCAN relaxation in a fixed cell, 5 runs (6 atoms, 1,210 k-points, 1 step): 5 to 11 s each on 16 vCPUs, summing to 35 s.", "r²SCAN DFPT Γ-point phonons with their ground state, 3 runs (6 atoms, 1,210 k-points): 2.4 to 4.2 min each on 16 vCPUs (AMD EPYC), summing to 10 min.", "Together these used 2.9 vCPU-hours."]}}